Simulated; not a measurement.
{"formula": "Ho2Cu2O5", "space_group": "Pna2_1", "property": "effective masses", "method": {"name": "r²SCAN without spin–orbit coupling or phonons, as the bare bands' conductivity masses, averaged over each edge's carriers at 300 K", "program": "Our DFT code and BoltzTraP2 26.3.1"}, "notes": ["A carrier's mass is the harmonic mean over directions.", "The distance to the next band is the least at one k-point, among the states within 0.1 eV of the edge.", "Real 4f levels, which are left out, can lie within the gap, and then take the place of a band edge.", "The moments are held in their order, which a real crystal may have lost at 300 K. Another order, even of nearly the same energy, can halve or double a heavy mass.", "Values are capped at 50 mₑ. A heavier mass is only rough, and the interpolation's noise can make it far too light.", "Coordinates of k are in the reciprocal axes of the conventional cell.", "The remaining notes are on the crystal's structure and ground state.", "Ho is calculated as trivalent, with its 4f electrons held in the core, so their moment and levels are left out. Its PAW file is pslibrary's, regenerated with an added f projector that was set by agreement with VASP.", "r²SCAN can choose the wrong magnetic order, or give one to a crystal that really has none."], "caution": "Some of these results are doubtful; see the notes after them.", "values": {"electron_mass_mₑ": 9.6, "electron_masses_by_direction_mₑ": {"along b": 5.2, "along a": 8.5, "along c": "over 50"}, "electron_density_of_states_mass_mₑ": 11, "effective_density_of_conduction_states_at_300_K_per_cm3": 9e+20, "conduction_bottom_at": "near k = (0.39, 0, 0.11)", "distance_to_the_next_conduction_band_of_its_spin_eV": 0.0, "hole_mass_mₑ": 12, "hole_masses_by_direction_mₑ": {"along c": 10, "along a": 11, "along b": 18}, "hole_density_of_states_mass_mₑ": 11, "effective_density_of_valence_states_at_300_K_per_cm3": 9.2e+20, "valence_top_at": "zone-boundary point k = (0, 0, 0.5)", "distance_to_the_next_valence_band_of_its_spin_eV": 0.0}, "structure": {"cell": {"a": 10.765, "b": 3.472, "c": 12.404}, "sites": [["Ho", "4a", 0.043, 0.2193, 0], ["Ho", "4a", 0.2073, 0.218, 0.3286], ["Cu", "4a", 0.0114, 0.3419, 0.7166], ["Cu", "4a", 0.2379, 0.1537, 0.6127], ["O", "4a", 0.0721, 0.2785, 0.5666], ["O", "4a", 0.0755, 0.7244, 0.3555], ["O", "4a", 0.1248, 0.3392, 0.1644], ["O", "4a", 0.1749, 0.7221, 0.974], ["O", "4a", 0.1771, 0.2152, 0.7632]], "relaxed_in": "r²SCAN", "starting_structure": "a measured one from the Crystallography Open Database"}, "ground_state": {"method": "r²SCAN", "program": "our DFT code", "energy_above_hull_meV_per_atom": 31, "magnetic_order_without_4f_moments": "antiferromagnetic"}, "notes_on_the_results": {"notes": ["Electrons, whose edge lies at a point near k = (0.39, 0, 0.11): 5.24 mₑ along b, 8.51 along a and 230 along c, with a harmonic mean of 9.59. Their density-of-states mass, with all bands and valleys, is 10.9 mₑ. At the edge's own wavevector, the next band of its spin lies 0.02 eV higher. Among the states within 0.1 eV of the edge, that vertical distance falls to zero.", "The gap of these bands, 1.46 eV, is well under HSE06's, 3.62, but HSE06 can overstate the gaps of such compounds, so either may be the nearer.", "The remaining notes are on the crystal's structure and ground state.", "Without a U, the gap in r²SCAN of a compound with moments on an open d shell can be several times too narrow."], "on_the_method": {"known_error": "We have no test on magnets or on bands as narrow as its electrons' and holes', whose masses depend strongly on the functional, and whose real carriers often hop as small polarons."}}, "run_times": {"this_property": ["Our DFT code, r²SCAN single point with band energies, 9 runs (36 atoms, 108 k-points, spin-polarised): from 71 s (bands at 2 k-points) to 4.5 min (bands at 160 k-points) on 16 vCPUs (AMD EPYC), summing to 30 min.", "BoltzTraP2, band interpolation and Boltzmann transport (36 atoms, 16 bands, 498 irreducible k-points): 9 s on 4 vCPUs (AMD EPYC).", "Together these used 8.1 vCPU-hours."]}}